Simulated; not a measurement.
{"material": "amorphous SiO₂/largely crystalline HfO₂ with an oxide layer of 75% Tl and 25% Sc", "family": "dipole layers between amorphous silica and largely crystalline hafnia", "design": {"dopant": "Sc", "codopant": "Tl", "share": 75}, "added_cations_1e14_per_cm2": {"Sc": 1.81, "Tl": 5.44}, "method": "Learned potentials made this structure. NEP89 quenched the two films, and PET-MAD relaxed them, and then, with every mass set to 25 u, melted the middle of the stack at 5000 K, held it at 3200 K for 4.5 ps, cooled it to 1400 K in 9 ps and then to 100 K, and relaxed it. r²SCAN at 500 eV (PAW, Γ point, dipole correction) then relaxed it for up to 12 steps, towards 0.12 eV/Å. Atoms tagged 0 stayed where the potentials put them, and those tagged 2 moved as one body. The undoped stacks' and crystalline oxides' values were calculated beforehand in the DFT code, with the same PAW files. A threshold shift is the vacuum step of a blank, which is the same stack with a layer of HfO₂, less this stack's.", "check_against_measurements": "This method missed its check: for six elements, differences between mean shifts were 0.32 V off, where 0.25 was allowed and predicting no change gives 0.44. That supports a large change's direction, and not its size. The other quantities are unchecked. Measured with Sc alone, in other stacks: −0.05 V for a whole film of its oxide, with fixed charge taken out (Adachi et al., ECS Transactions 11(4), 157, 2007). No measured shift was compared for Tl.", "limits": "There is no silicon channel, gate metal or fixed charge, and the layer was put at the interface by hand. The potentials have no explicit long-range electrostatics. PET-MAD's energies favour large dipoles more than r²SCAN's do, so it probably exaggerates differences between layers. The slab's free faces can set its gap. The melt's height is fixed by an assumed volume for each oxide, which the added thickness mostly repeats.", "note": "This is one small glass. Its step scatters from glass to glass by 0.6 to 1.2 V, depending on the layer, so only the mean of many is a prediction. A state's shares are as the DFT code divides it among the atoms, and another division would give other shares.", "zero_of_the_shifts": "The blank only adds HfO₂ to HfO₂, which should shift nothing, yet its vacuum step lies 0.26 ± 0.05 V from that of the stack with no layer, for an unknown cause. So the zero of these shifts is unsure by about that much, and those from the blank were mostly more negative than the measured ones.", "threshold_shift_of_all_cells_V": {"mean": -1.043, "standard_error": 0.072, "cells": 125, "mean_from_the_stack_with_no_layer": -0.776}, "r2SCAN": {"vacuum_step_hafnia_less_silica_eV": -0.152, "slab_gap_eV": 3.775, "highest_filled_state_shares": {"O": 0.55, "Si": 0.03, "Hf": 0.01, "Tl": 0.41, "Sc": 0.0}, "lowest_empty_state_shares": {"O": 0.41, "Si": 0.08, "Hf": 0.0, "Tl": 0.51, "Sc": 0.0}, "threshold_shift_V": -1.187, "largest_force_left_eV_per_angstrom": 0.108, "dopants": {"Sc": {"effective_coordination_number": 5.31, "oxygen_bond_angstrom": 2.096, "share_of_its_oxygens_on_Si": 0.18, "share_of_its_oxygens_on_Hf": 0.82}, "Tl": {"effective_coordination_number": 4.27, "oxygen_bond_angstrom": 2.7, "share_of_its_oxygens_on_Si": 0.73, "share_of_its_oxygens_on_Hf": 0.36}}, "Si_O_Si_bridges": 44, "oxygens_on_one_Si": 8, "O_O_bonds": 0}, "structure_from_the_learned_potentials": {"cell_angstrom": [10.5, 10.5, 29.0], "elements": "O Si O O O O Si O O O Si O O O Si O O Si O Si O Si O O O Si O Si Si O Si Si O O O O Si O O O O O Si O O O O O Si Si Si Si O O O O O O O O Si O O Si Si Si O O Si O Si O Hf O O O Hf Hf Hf O O O Hf Hf O O O Hf Hf O O Hf O O O O Hf O O Hf Hf Hf O O O O O O Hf O Hf O O O O O Hf O Hf Hf O Hf O Hf O O O O O O Hf O Hf O O O O O Hf Hf O O O O O Tl Tl O Sc Tl Tl O O O O Tl Tl Sc", "tags": "10101111011001011011101010001011110111000010000100101010010000010110110022222221112212211212111112211222112221112121212121212121221122121211121111111111111111", "positions_angstrom": [[4.379, 1.757, 13.609], [9.276, 6.598, 8.735], [1.872, 3.196, 10.902], [2.996, 5.014, 5.018], [7.276, 0.756, 11.352], [6.509, 7.721, 18.201], [10.243, 4.373, 13.479], [3.874, 5.251, 12.988], [1.563, 6.036, 6.749], [8.914, 6.89, 10.347], [0.694, 2.403, 11.785], [9.256, 2.443, 7.302], [2.486, 1.594, 8.742], [5.834, 10.158, 13.303], [8.118, 1.306, 7.191], [0.29, 1.541, 10.396], [9.283, 8.12, 14.792], [5.619, 5.34, 8.289], [3.076, 10.037, 13.274], [4.647, 9.539, 10.146], [4.388, 0.341, 11.174], [3.418, 9.474, 7.272], [0.613, 9.883, 14.289], [8.483, 7.932, 8.216], [2.51, 1.086, 15.28], [4.455, 5.193, 5.72], [5.246, 6.572, 5.358], [1.819, 4.564, 6.085], [3.818, 2.104, 15.141], [4.248, 5.209, 7.378], [1.848, 0.367, 13.982], [1.361, 2.458, 9.519], [9.74, 4.047, 14.984], [9.912, 3.223, 12.336], [0.328, 7.123, 8.681], [8.765, 9.694, 9.983], [9.733, 9.198, 13.734], [3.192, 3.625, 15.057], [0.644, 3.569, 8.589], [4.739, 2.2, 7.435], [10.146, 8.079, 6.307], [4.772, 8.794, 6.696], [7.273, 10.161, 12.574], [6.522, 4.073, 7.77], [7.016, 1.912, 6.157], [3.622, 9.763, 8.874], [6.17, 6.789, 7.816], [6.152, 9.688, 9.546], [5.922, 2.996, 6.679], [5.887, 7.631, 6.443], [7.412, 0.164, 9.821], [8.675, 8.676, 6.791], [9.616, 5.839, 13.313], [8.685, 10.321, 6.84], [1.374, 4.355, 13.287], [0.257, 4.085, 5.982], [2.465, 3.141, 6.606], [9.985, 8.646, 12.169], [2.119, 8.528, 7.125], [7.323, 1.287, 8.606], [10.026, 3.853, 7.435], [3.101, 0.407, 6.539], [5.366, 3.873, 5.419], [8.818, 8.396, 11.023], [0.922, 7.451, 7.188], [4.433, 0.341, 12.796], [7.467, 8.66, 11.916], [9.201, 5.213, 7.836], [2.724, 4.895, 14.016], [5.288, 5.276, 9.83], [3.167, 1.871, 7.287], [7.318, 8.254, 5.953], [9.672, 2.403, 22.453], [8.317, 9.407, 23.913], [3.066, 5.903, 23.923], [8.317, 5.902, 23.914], [9.685, 5.902, 22.446], [7.015, 4.15, 23.552], [9.684, 9.404, 22.444], [9.452, 5.962, 20.328], [1.158, 7.968, 19.32], [6.839, 9.396, 20.136], [1.77, 7.652, 23.553], [7.022, 7.653, 23.544], [2.161, 5.726, 18.775], [8.258, 0.667, 21.963], [5.867, 2.405, 23.981], [0.414, 2.327, 18.774], [7.91, 7.613, 19.809], [3.008, 4.145, 21.972], [9.866, 4.148, 18.534], [1.762, 0.655, 23.56], [4.51, 4.173, 18.312], [9.456, 0.823, 18.25], [7.08, 3.763, 17.878], [9.258, 7.751, 18.327], [5.433, 9.433, 18.664], [0.614, 2.403, 23.982], [5.537, 4.151, 22.168], [5.545, 2.315, 18.343], [3.07, 4.073, 19.772], [4.432, 5.903, 22.45], [0.289, 4.15, 22.17], [5.877, 5.908, 23.973], [1.404, 0.384, 18.761], [9.471, 2.342, 20.332], [3.021, 7.655, 21.969], [5.536, 0.657, 22.168], [4.42, 2.404, 22.459], [1.728, 2.49, 20.282], [2.967, 0.78, 19.889], [4.072, 5.864, 20.389], [5.878, 9.402, 23.974], [7.026, 5.737, 19.638], [5.547, 7.655, 22.156], [4.742, 5.747, 16.342], [7.015, 0.656, 23.552], [4.237, 0.636, 18.37], [4.432, 9.405, 22.452], [9.308, 6.174, 15.347], [3.058, 2.406, 23.941], [3.05, 7.498, 19.732], [8.259, 4.144, 21.964], [8.188, 4.051, 19.749], [0.625, 5.907, 23.977], [7.555, 5.897, 16.162], [3.066, 9.406, 23.924], [4.292, 2.404, 20.216], [0.288, 0.657, 22.169], [3.007, 0.667, 21.974], [6.232, 5.686, 17.636], [4.009, 9.409, 20.313], [1.764, 4.15, 23.559], [8.309, 2.405, 23.932], [3.924, 8.119, 18.105], [0.299, 7.654, 22.16], [6.935, 2.39, 19.958], [8.272, 7.655, 21.959], [8.047, 0.67, 19.788], [0.137, 6.197, 18.625], [9.402, 9.507, 20.309], [0.624, 9.4, 23.976], [2.019, 3.325, 17.927], [2.369, 5.96, 15.166], [6.722, 0.533, 18.161], [4.041, 7.878, 15.363], [2.95, 5.792, 10.576], [1.306, 1.441, 12.906], [10.438, 9.463, 18.653], [6.039, 4.469, 14.322], [8.27, 2.196, 15.933], [8.552, 10.359, 13.561], [4.947, 2.134, 16.26], [0.215, 6.168, 16.692], [4.31, 8.198, 10.909], [1.651, 9.175, 10.656], [5.938, 6.444, 11.813], [2.942, 4.894, 16.847]]}, "structure_after_r2SCAN": {"cell_angstrom": [10.5, 10.5, 29.0], "elements": "O Si O O O O Si O O O Si O O O Si O O Si O Si O Si O O O Si O Si Si O Si Si O O O O Si O O O O O Si O O O O O Si Si Si Si O O O O O O O O Si O O Si Si Si O O Si O Si O Hf O O O Hf Hf Hf O O O Hf Hf O O O Hf Hf O O Hf O O O O Hf O O Hf Hf Hf O O O O O O Hf O Hf O O O O O Hf O Hf Hf O Hf O Hf O O O O O O Hf O Hf O O O O O Hf Hf O O O O O Tl Tl O Sc Tl Tl O O O O Tl Tl Sc", "tags": "10101111011001011011101010001011110111000010000100101010010000010110110022222221112212211212111112211222112221112121212121212121221122121211121111111111111111", "positions_angstrom": [[4.157, 1.682, 13.534], [9.276, 6.598, 8.735], [1.727, 3.034, 10.935], [2.996, 5.014, 5.018], [7.211, 0.704, 11.363], [6.145, 7.572, 18.062], [9.89, 4.176, 13.348], [3.526, 5.135, 12.854], [1.563, 6.036, 6.749], [8.856, 6.843, 10.318], [0.472, 2.22, 11.691], [9.256, 2.443, 7.302], [2.486, 1.594, 8.742], [5.707, 10.108, 13.279], [8.118, 1.306, 7.191], [0.156, 1.442, 10.231], [9.081, 7.914, 14.724], [5.619, 5.34, 8.289], [2.924, 9.941, 13.162], [4.638, 9.527, 10.126], [4.34, 0.315, 11.14], [3.418, 9.474, 7.272], [0.483, 9.662, 14.277], [8.483, 7.932, 8.216], [2.271, 0.965, 15.173], [4.455, 5.193, 5.72], [5.246, 6.572, 5.358], [1.819, 4.564, 6.085], [3.539, 2.016, 15.042], [4.248, 5.209, 7.378], [1.652, 0.197, 13.889], [1.293, 2.383, 9.492], [9.378, 3.836, 14.846], [9.657, 3.011, 12.191], [0.328, 7.123, 8.681], [8.716, 9.66, 9.993], [9.579, 9.023, 13.728], [2.872, 3.509, 14.926], [0.644, 3.569, 8.589], [4.739, 2.2, 7.435], [10.146, 8.079, 6.307], [4.772, 8.794, 6.696], [7.157, 10.08, 12.561], [6.522, 4.073, 7.77], [7.016, 1.912, 6.157], [3.622, 9.763, 8.874], [6.17, 6.789, 7.816], [6.13, 9.687, 9.506], [5.922, 2.996, 6.679], [5.887, 7.631, 6.443], [7.388, 0.152, 9.824], [8.675, 8.676, 6.791], [9.198, 5.614, 13.158], [8.685, 10.321, 6.84], [1.026, 4.233, 13.203], [0.257, 4.085, 5.982], [2.465, 3.141, 6.606], [9.866, 8.527, 12.162], [2.119, 8.528, 7.125], [7.323, 1.287, 8.606], [10.026, 3.853, 7.435], [3.101, 0.407, 6.539], [5.366, 3.873, 5.419], [8.721, 8.344, 11.002], [0.922, 7.451, 7.188], [4.297, 0.266, 12.754], [7.339, 8.591, 11.856], [9.201, 5.213, 7.836], [2.386, 4.781, 13.9], [5.288, 5.264, 9.828], [3.167, 1.871, 7.287], [7.318, 8.254, 5.953], [9.266, 2.246, 22.314], [7.911, 9.25, 23.774], [2.66, 5.746, 23.784], [7.911, 5.745, 23.776], [9.279, 5.744, 22.307], [6.609, 3.993, 23.413], [9.278, 9.247, 22.306], [9.066, 5.816, 20.187], [0.776, 7.814, 19.169], [6.444, 9.247, 19.999], [1.364, 7.495, 23.414], [6.616, 7.496, 23.406], [1.776, 5.575, 18.644], [7.852, 0.51, 21.824], [5.461, 2.248, 23.842], [0.042, 2.172, 18.644], [7.541, 7.47, 19.67], [2.602, 3.988, 21.833], [9.499, 3.99, 18.426], [1.356, 0.498, 23.421], [4.128, 4.034, 18.182], [9.068, 0.669, 18.096], [6.709, 3.618, 17.77], [8.885, 7.585, 18.17], [5.059, 9.281, 18.527], [0.208, 2.246, 23.844], [5.131, 3.993, 22.029], [5.164, 2.181, 18.262], [2.683, 3.928, 19.644], [4.026, 5.746, 22.312], [-0.117, 3.993, 22.031], [5.471, 5.751, 23.834], [1.014, 0.222, 18.654], [9.083, 2.17, 20.188], [2.615, 7.498, 21.83], [5.13, 0.5, 22.03], [4.014, 2.247, 22.321], [1.341, 2.346, 20.142], [2.583, 0.626, 19.752], [3.679, 5.711, 20.246], [5.472, 9.244, 23.836], [6.652, 5.59, 19.515], [5.141, 7.497, 22.018], [4.382, 5.603, 16.217], [6.609, 0.499, 23.413], [3.855, 0.495, 18.233], [4.026, 9.248, 22.314], [8.959, 5.947, 15.227], [2.652, 2.249, 23.802], [2.66, 7.353, 19.6], [7.853, 3.987, 21.825], [7.811, 3.899, 19.622], [0.219, 5.749, 23.838], [7.206, 5.736, 16.056], [2.66, 9.249, 23.786], [3.9, 2.256, 20.08], [-0.118, 0.5, 22.03], [2.601, 0.509, 21.835], [5.856, 5.537, 17.53], [3.621, 9.252, 20.162], [1.358, 3.993, 23.42], [7.903, 2.248, 23.793], [3.555, 7.944, 17.966], [-0.107, 7.496, 22.021], [6.55, 2.235, 19.843], [7.866, 7.498, 21.82], [7.668, 0.515, 19.655], [-0.248, 6.04, 18.491], [9.002, 9.337, 20.154], [0.218, 9.243, 23.837], [1.648, 3.164, 17.776], [2.034, 5.853, 15.04], [6.345, 0.393, 18.027], [3.707, 7.737, 15.321], [2.879, 5.526, 10.511], [1.014, 1.209, 12.805], [10.058, 9.299, 18.503], [5.775, 4.291, 14.285], [7.868, 1.87, 15.906], [8.421, 10.212, 13.573], [4.664, 2.048, 16.156], [-0.136, 5.918, 16.562], [4.296, 8.176, 10.876], [1.742, 8.772, 10.773], [5.792, 6.401, 11.891], [2.554, 4.763, 16.741]]}, "run_times": ["melt and quench of 2 cells with the learned potential PET-MAD, 64 runs (158 atoms): 2,250 to 5,019 s each on 4 vCPUs (AMD EPYC, Intel Xeon).", "r²SCAN relaxation, 125 runs (158 atoms): 89 to 966 s each on 16 vCPUs (AMD EPYC, Intel Xeon).", "HSE06 single point, 4 runs (158 atoms): 521 to 695 s each on 16 vCPUs (AMD EPYC, Intel Xeon)."]}